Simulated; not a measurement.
{"formula": "SrAg2Ge2", "space_group": "I4/mmm", "property": "thermal expansion", "method": {"name": "the quasi-harmonic approximation to first order (Grüneisen's relation), by finite displacements in r²SCAN", "program": "The DFT code for the forces and stresses, with our own scripts for the phonons and their sums", "known_error": "In our test of r²SCAN on 24 metals, mostly elements, the mean coefficient near 300 K was typically 10% from the measured one, and nine in ten were within 27%, while along an axis r²SCAN and PBEsol differed by up to 7 × 10⁻⁶/K in seven metals, and by 17 in a layered one."}, "notes": ["The phonons are frozen waves at 2 special wavevectors, in supercells of up to 20 atoms, with the crystal pulled and pushed by up to 0.8%.", "The modes and the stiffness are kept as at 0 K, so above 300 K a real crystal's coefficient usually rises further than these do.", "The full quasi-harmonic approximation, which lets the crystal soften as it swells, is no surer than the first order. Here the full approximation takes each frequency as a straight line in the strain. In our test on seven cubic crystals, a fifth to a third of its rise over the first-order value came from that simplification.", "In our test, a finer set of wavevectors typically moved the Grüneisen parameter of a group of modes by under 0.1, but by up to 0.4, and its mean frequency by up to 6%.", "The listed modes are at the volume of 0 K, and their Grüneisen parameters are for pressure from all sides. A single mode's is less sure than a group's, above all at a low frequency.", "In a metal the axes are much less sure than their mean.", "Left out are defects, melting and other changes of phase, and any anharmonicity beyond the modes' shift with strain.", "A mean coefficient is over the directions, and at one temperature unless a range is named. The bulk moduli are Reuss's bound. Those at 0 and 300 K are the static lattice's at those temperatures' volumes, so they have only the softening that comes from swelling. The modes are grouped by frequency, and their Grüneisen parameters are weighted by heat capacity. Those, the thermal pressures and any compliances are at the volume of 0 K with zero-point motion, and the mean coefficient is the thermal pressure over three times the modulus there.", "Wavevectors q are in the reciprocal axes of the conventional cell."], "caution": "Some of these results are doubtful; see the notes after them.", "values": {"mean_linear_expansion_at_300_K_1e-6_per_K": 18.3, "expansion_by_axis_at_300_K_1e-6_per_K": {"a": 23, "b": 23, "c": 9.1}, "thermal_pressure_by_axis_at_300_K_MPa_per_K": {"a": 3.8, "b": 3.8, "c": 3.4}, "compliances_at_0_K_per_TPa": {"S11 + S12": 10.0, "S13": -4.42, "S33": 12.5}, "mean_linear_expansion_by_temperature_1e-6_per_K": {"100 K": 14.8, "200 K": 17.6, "300 K": 18.3, "400 K": 18.5, "500 K": 18.7, "700 K": 18.8, "1000 K": null, "1300 K": null}, "mean_linear_expansion_from_300_to_1000_K_1e-6_per_K": null, "fully_quasi_harmonic_expansion_at_300_K_1e-6_per_K": 21, "electrons_part_of_expansion_1e-6_per_K": 0.1, "mean_gruneisen_parameter_at_300_K": 1.96, "mean_frequency_by_third_of_the_modes_cm-1": {"lowest": 65, "middle": 109, "highest": 169}, "gruneisen_parameter_by_third_of_the_modes": {"lowest": 1.9, "middle": 2.0, "highest": 2.0}, "part_of_mean_expansion_by_third_of_the_modes_1e-6_per_K": {"lowest": 5.9, "middle": 6.3, "highest": 6.0}, "thermal_pressure_at_300_K_MPa_per_K": 3.7, "zero_point_swelling_percent_of_volume": 0.47, "volume_at_300_K_Å3_per_atom": 21.88, "density_at_300_K_g_per_cm3": 6.81, "static_bulk_modulus_GPa": 69, "bulk_modulus_at_0_K_GPa": 67, "bulk_modulus_at_300_K_GPa": 64, "heat_capacity_at_constant_pressure_at_300_K_J_per_K_mol_atoms": 25.2, "specific_heat_at_300_K_J_per_g_K": 0.281, "electrons_part_of_heat_capacity_J_per_K_mol_atoms": 0.2, "calculated_wavevectors": [{"at": "q = (1/4, 1/4, 1/2)", "percent_of_zone": 50.0, "modes_as_cm-1_and_gruneisen_parameter": [[47, 1.7], [63, 1.1], [67, 2.1], [71, 2.1], [84, 2.3], [84, 2.1], [104, 2.0], [105, 1.9], [114, 2.1], [142, 1.9], [147, 2.0], [147, 2.0], [162, 2.0], [162, 2.0], [224, 2.07]]}, {"at": "q = (1/4, 1/4, 0)", "percent_of_zone": 50.0, "modes_as_cm-1_and_gruneisen_parameter": [[52, 2.0], [57, 0.9], [63, 2.1], [71, 2.1], [78, 2.3], [81, 2.3], [100, 1.8], [107, 2.0], [111, 2.1], [143, 2.1], [144, 2.0], [153, 1.8], [157, 2.2], [166, 1.9], [227, 2.0]]}]}, "measured": ["Measured: volume 21.49 Å³/atom (diffraction)."], "structure": {"cell": {"a": 4.469, "c": 10.766}, "sites": [["Sr", "2a", 0, 0, 0], ["Ag", "4d", 0, 0.5, 0.25], ["Ge", "4e", 0, 0, 0.3861]], "relaxed_in": "r²SCAN", "starting_structure": "a measured one from the Crystallography Open Database"}, "ground_state": {"method": "r²SCAN", "program": "dft", "energy_above_hull_meV_per_atom": 0, "magnetic_order": "none"}, "notes_on_the_results": {"notes": ["The wavevectors were chosen by the learned potentials PET-OMAD and PET-MAD, which give 17.6 and 19.0 × 10⁻⁶/K for the mean coefficient at 300 K, on structures that the potentials relaxed and DFT didn't. In our tests such a set typically missed a denser one's mean coefficient by 1%, and one time in ten by 4%, and an axis by three times as much.", "By 1000 K its length along an axis has changed by over 1.7%, beyond which this first-order theory isn't trusted. At face value, and if the crystal stays solid, its mean coefficients in 10⁻⁶/K are 18.9 at 1000 K, 19.0 at 1300 K and an average of 18.7 from 300 to 1000 K, none of which is counted as a result.", "No mode at these wavevectors has a negative Grüneisen parameter.", "In DFT the crystal has no imaginary mode at the wavevectors that were calculated for these numbers, near the volume that zero-point motion gives it. The electrons are smeared by 0.25 eV, which can hide an instability that comes from states near the Fermi level. The crystal is stable throughout the zone in the learned potentials PET-OMAD, PET-MAD and PET-OMat, on structures that the potentials relaxed and DFT didn't.", "A separate calculation of its harmonic spectrum, by frozen waves, found no imaginary mode at its own wavevectors."]}, "run_times": {"this_property": ["The learned potential PET-OMAD, relaxation, and quasi-harmonic phonons in supercells (5-atom unit cell): 74 s on 4 vCPUs (AMD EPYC).", "The learned potential PET-MAD, relaxation, and quasi-harmonic phonons in supercells (5-atom unit cell): 78 s on 4 vCPUs (AMD EPYC).", "The learned potential PET-OMat, relaxation, and quasi-harmonic phonons in supercells (5-atom unit cell): 73 s on 4 vCPUs (AMD EPYC).", "r²SCAN single point, 12 runs (5 atoms, 864 k-points): 12 to 17 s each on 4 vCPUs (AMD EPYC), summing to 2.8 min.", "r²SCAN single point, 32 runs (20 atoms): from 34 s (64 k-points) to 68 s (96 k-points) on 16 vCPUs (AMD EPYC), summing to 24 min.", "Together these used 6.9 vCPU-hours."]}}